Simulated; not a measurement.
{"material": "amorphous Si₀.₇Lu₀.₃O₁.₈₅ on 4H-SiC", "family": "amorphous insulators on GaN and silicon carbide", "design": {"channel": "4H-SiC", "host": "Si", "guest": "Lu", "share": 0.3, "nitrogen": 0}, "what": "one periodic stack of amorphous Si₀.₇Lu₀.₃O₁.₈₅ and 4H-SiC(0001), with two interfaces", "formula": "Lu10C120H24O75Si144", "method": "Quenched from the melt with the learned potential PET-MAD, and partly relaxed in r²SCAN with the channel's inner planes held. The barriers use this stack's line-up, HSE06 edges for the channel, and dielectric-dependent PBE0 edges for the vibrating glass. The channel is two mirrored halves, whose backs are capped with hydrogen and face each other across a gap.", "check_against_measurements": {"summary": "Barriers for holes were compared with 18 photoemission values from three groups, mostly of simple oxides on GaN. A change of insulator within one group's values was 0.63 eV off, against 1.03 eV for predicting no change, but among the metal oxides alone it was hardly better than predicting no change. Barriers for electrons failed the same check (1.6 eV off, no better than no change), and oxynitrides, the interface's own dipole and the other properties are unchecked.", "properties": {"barrier for holes": {"bar": "missed, with an error in a change of 0.63 eV, where 0.5 was allowed and predicting no change gives 1.03", "least_change_taken_as_resolved": "0.65 eV"}}, "failed": {"barrier for electrons": "an error in a change of 1.63 eV, against a bar of 0.50 and 1.60 for predicting no change"}}, "known_limit": "Against 12 measured cases on GaN and SiC, ten of this method's conduction edges were within about 0.8 eV, as often high as low. MgO's was about 3 eV too low, and that of an oxide of Al and Ti 1.5 eV too high. So a change in the barrier for electrons between insulators was no better than predicting none.", "caveats": ["By our own rule, a cell is partly crystallised if its cations' strongest Bragg peak is over half a perfect crystal's. Glassy ones have 0.15 to 0.4 of it, and some lie between.", "The hybrid's gaps of these glasses can miss those of real films by about 2 eV either way. Silica's is 9.9 eV against a measured 8.9 (Afanas'ev and Stesmans, 2000), and MgO's barriers on GaN are 2.3 eV for holes and 0.1 for electrons, against a measured 1.2 and 2.8 (Supardan and colleagues, 2019)."], "against_photoemission": "This very pair wasn't compared. In the check's SiO₂ on 4H-SiC, the insulator's conduction edge over the channel's valence edge is 0.13 eV above one group's measured value, and the barrier for holes is 0.88 eV above one group's measured value. This design may miss by another amount.", "quench_ps": 13.8, "partly_crystallised": false, "strongest_bragg_peak_of_the_cations": 0.254, "barriers_ev": {"electrons": 2.322, "holes": 2.476}, "r2scan_gap_at_one_k_point_ev": 2.721, "largest_force_left_ev_angstrom": 0.125, "structure_from_learned_potential": {"lattice_angstrom": [[9.228, 5.328, 0.0], [-9.228, 5.328, 0.0], [0.0, 0.0, 44.504]], "sites_fractional": [["Si", 0.9976, 0.4971, 0.6166], ["Si", 0.1679, 0.8326, 0.6154], ["Si", 0.0034, 0.0, 0.6119], ["Si", 0.1695, 0.3355, 0.6122], ["Si", 0.3327, 0.6636, 0.6147], ["Si", 0.3333, 0.1664, 0.617], ["Si", 0.5006, 0.4993, 0.6143], ["Si", 0.6635, 0.8319, 0.6151], ["Si", 0.4947, 1.0, 0.6183], ["Si", 0.6648, 0.3348, 0.6175], ["Si", 0.8355, 0.6693, 0.6178], ["Si", 0.8386, 0.165, 0.6161], ["C", 0.166, 0.6636, 0.6021], ["C", 0.3327, 0.0004, 0.6016], ["C", 0.169, 0.1682, 0.6004], ["C", 0.3364, 0.502, 0.5996], ["C", 0.4974, 0.8339, 0.6025], ["C", 0.4994, 0.3328, 0.6016], ["C", 0.668, 0.667, 0.6023], ["C", 0.8323, 0.9976, 0.6012], ["C", 0.6682, 0.1659, 0.6044], ["C", 0.8329, 0.5011, 0.6029], ["C", 0.0006, 0.8315, 0.6012], ["C", 0.9994, 0.3325, 0.6013], ["Si", 0.1664, 0.666, 0.5593], ["Si", 0.3335, 0.0004, 0.5595], ["Si", 0.1678, 0.167, 0.5584], ["Si", 0.3342, 0.5007, 0.558], ["Si", 0.4991, 0.8337, 0.5594], ["Si", 0.4998, 0.333, 0.5593], ["Si", 0.6672, 0.6666, 0.5593], ["Si", 0.8326, 0.9996, 0.5587], ["Si", 0.6667, 0.1665, 0.5603], ["Si", 0.833, 0.5003, 0.5599], ["Si", 0.9999, 0.8323, 0.5589], ["Si", 0.9991, 0.3332, 0.5589], ["C", 0.1667, 0.5, 0.5452], ["C", 0.3333, 0.8333, 0.5452], ["C", 0.1667, 1.0, 0.5452], ["C", 0.3333, 0.3333, 0.5452], ["C", 0.5, 0.6667, 0.5452], ["C", 0.5, 0.1667, 0.5452], ["C", 0.6667, 0.5, 0.5452], ["C", 0.8333, 0.8333, 0.5452], ["C", 0.6667, 1.0, 0.5452], ["C", 0.8333, 0.3333, 0.5452], ["C", 0.0, 0.6667, 0.5452], ["C", 0.0, 0.1667, 0.5452], ["Si", 0.1667, 0.5, 0.5026], ["Si", 0.3333, 0.8333, 0.5026], ["Si", 0.1667, 1.0, 0.5026], ["Si", 0.3333, 0.3333, 0.5026], ["Si", 0.5, 0.6667, 0.5026], ["Si", 0.5, 0.1667, 0.5026], ["Si", 0.6667, 0.5, 0.5026], ["Si", 0.8333, 0.8333, 0.5026], ["Si", 0.6667, 1.0, 0.5026], ["Si", 0.8333, 0.3333, 0.5026], ["Si", 0.0, 0.6667, 0.5026], ["Si", 0.0, 0.1667, 0.5026], ["C", 0.1667, 0.6667, 0.4884], ["C", 0.3333, 0.0, 0.4884], ["C", 0.1667, 0.1667, 0.4884], ["C", 0.3333, 0.5, 0.4884], ["C", 0.5, 0.8333, 0.4884], ["C", 0.5, 0.3333, 0.4884], ["C", 0.6667, 0.6667, 0.4884], ["C", 0.8333, 0.0, 0.4884], ["C", 0.6667, 0.1667, 0.4884], ["C", 0.8333, 0.5, 0.4884], ["C", 0.0, 0.8333, 0.4884], ["C", 0.0, 0.3333, 0.4884], ["Si", 0.1667, 0.6667, 0.446], ["Si", 0.3333, 0.0, 0.446], ["Si", 0.1667, 0.1667, 0.446], ["Si", 0.3333, 0.5, 0.446], ["Si", 0.5, 0.8333, 0.446], ["Si", 0.5, 0.3333, 0.446], ["Si", 0.6667, 0.6667, 0.446], ["Si", 0.8333, 0.0, 0.446], ["Si", 0.6667, 0.1667, 0.446], ["Si", 0.8333, 0.5, 0.446], ["Si", 0.0, 0.8333, 0.446], ["Si", 0.0, 0.3333, 0.446], ["C", 1.0, 0.5, 0.432], ["C", 0.1667, 0.8333, 0.432], ["C", 0.0, 0.0, 0.432], ["C", 0.1667, 0.3333, 0.432], ["C", 0.3333, 0.6667, 0.432], ["C", 0.3333, 0.1667, 0.432], ["C", 0.5, 0.5, 0.432], ["C", 0.6667, 0.8333, 0.432], ["C", 0.5, 1.0, 0.432], ["C", 0.6667, 0.3333, 0.432], ["C", 0.8333, 0.6667, 0.432], ["C", 0.8333, 0.1667, 0.432], ["Si", 1.0, 0.5, 0.3895], ["Si", 0.1667, 0.8333, 0.3895], ["Si", 0.0, 0.0, 0.3895], ["Si", 0.1667, 0.3333, 0.3895], ["Si", 0.3333, 0.6667, 0.3895], ["Si", 0.3333, 0.1667, 0.3895], ["Si", 0.5, 0.5, 0.3895], ["Si", 0.6667, 0.8333, 0.3895], ["Si", 0.5, 1.0, 0.3895], ["Si", 0.6667, 0.3333, 0.3895], ["Si", 0.8333, 0.6667, 0.3895], ["Si", 0.8333, 0.1667, 0.3895], ["C", 0.1667, 0.6667, 0.3753], ["C", 0.3333, 0.0, 0.3753], ["C", 0.1667, 0.1667, 0.3753], ["C", 0.3333, 0.5, 0.3753], ["C", 0.5, 0.8333, 0.3753], ["C", 0.5, 0.3333, 0.3753], ["C", 0.6667, 0.6667, 0.3753], ["C", 0.8333, 0.0, 0.3753], ["C", 0.6667, 0.1667, 0.3753], ["C", 0.8333, 0.5, 0.3753], ["C", 0.0, 0.8333, 0.3753], ["C", 0.0, 0.3333, 0.3753], ["H", 0.1667, 0.6667, 0.3513], ["H", 0.3333, 0.0, 0.3513], ["H", 0.1667, 0.1667, 0.3513], ["H", 0.3333, 0.5, 0.3513], ["H", 0.5, 0.8333, 0.3513], ["H", 0.5, 0.3333, 0.3513], ["H", 0.6667, 0.6667, 0.3513], ["H", 0.8333, 0.0, 0.3513], ["H", 0.6667, 0.1667, 0.3513], ["H", 0.8333, 0.5, 0.3513], ["H", 0.0, 0.8333, 0.3513], ["H", 0.0, 0.3333, 0.3513], ["Si", 0.9926, 0.4977, 0.9987], ["Si", 0.1652, 0.837, 0.9953], ["Si", 0.0031, 0.0053, 0.0032], ["Si", 0.1661, 0.3395, 0.9988], ["Si", 0.3359, 0.6723, 0.9984], ["Si", 0.3395, 0.1756, 0.9988], ["Si", 0.4985, 0.5026, 0.9994], ["Si", 0.6749, 0.8342, 0.9996], ["Si", 0.5074, 0.0059, 0.9985], ["Si", 0.6658, 0.341, 0.0035], ["Si", 0.8356, 0.6707, 0.0028], ["Si", 0.8329, 0.1656, 0.0026], ["C", 0.164, 0.6688, 0.0108], ["C", 0.3352, 0.002, 0.0107], ["C", 0.171, 0.1737, 0.0132], ["C", 0.3319, 0.5038, 0.0137], ["C", 0.5067, 0.8383, 0.0126], ["C", 0.4985, 0.3375, 0.0154], ["C", 0.6666, 0.6675, 0.0148], ["C", 0.834, 0.0, 0.0159], ["C", 0.6672, 0.171, 0.0149], ["C", 0.8356, 0.5047, 0.0157], ["C", 0.0055, 0.8379, 0.0148], ["C", 0.9994, 0.3356, 0.0139], ["Si", 0.1657, 0.6673, 0.0551], ["Si", 0.3332, 0.9997, 0.0552], ["Si", 0.1681, 0.1687, 0.0563], ["Si", 0.3328, 0.5006, 0.0561], ["Si", 0.5016, 0.8342, 0.0559], ["Si", 0.499, 0.334, 0.0571], ["Si", 0.6661, 0.6668, 0.0569], ["Si", 0.8326, 0.9991, 0.0575], ["Si", 0.6661, 0.1668, 0.0571], ["Si", 0.8343, 0.5011, 0.0574], ["Si", 0.002, 0.8339, 0.0569], ["Si", 0.0005, 0.3345, 0.0565], ["C", 0.1667, 0.5, 0.0706], ["C", 0.3333, 0.8333, 0.0706], ["C", 0.1667, 1.0, 0.0706], ["C", 0.3333, 0.3333, 0.0706], ["C", 0.5, 0.6667, 0.0706], ["C", 0.5, 0.1667, 0.0706], ["C", 0.6667, 0.5, 0.0706], ["C", 0.8333, 0.8333, 0.0706], ["C", 0.6667, 1.0, 0.0706], ["C", 0.8333, 0.3333, 0.0706], ["C", 0.0, 0.6667, 0.0706], ["C", 0.0, 0.1667, 0.0706], ["Si", 0.1667, 0.5, 0.1132], ["Si", 0.3333, 0.8333, 0.1132], ["Si", 0.1667, 1.0, 0.1132], ["Si", 0.3333, 0.3333, 0.1132], ["Si", 0.5, 0.6667, 0.1132], ["Si", 0.5, 0.1667, 0.1132], ["Si", 0.6667, 0.5, 0.1132], ["Si", 0.8333, 0.8333, 0.1132], ["Si", 0.6667, 1.0, 0.1132], ["Si", 0.8333, 0.3333, 0.1132], ["Si", 0.0, 0.6667, 0.1132], ["Si", 0.0, 0.1667, 0.1132], ["C", 0.1667, 0.6667, 0.1273], ["C", 0.3333, 0.0, 0.1273], ["C", 0.1667, 0.1667, 0.1273], ["C", 0.3333, 0.5, 0.1273], ["C", 0.5, 0.8333, 0.1273], ["C", 0.5, 0.3333, 0.1273], ["C", 0.6667, 0.6667, 0.1273], ["C", 0.8333, 0.0, 0.1273], ["C", 0.6667, 0.1667, 0.1273], ["C", 0.8333, 0.5, 0.1273], ["C", 0.0, 0.8333, 0.1273], ["C", 0.0, 0.3333, 0.1273], ["Si", 0.1667, 0.6667, 0.1697], ["Si", 0.3333, 0.0, 0.1697], ["Si", 0.1667, 0.1667, 0.1697], ["Si", 0.3333, 0.5, 0.1697], ["Si", 0.5, 0.8333, 0.1697], ["Si", 0.5, 0.3333, 0.1697], ["Si", 0.6667, 0.6667, 0.1697], ["Si", 0.8333, 0.0, 0.1697], ["Si", 0.6667, 0.1667, 0.1697], ["Si", 0.8333, 0.5, 0.1697], ["Si", 0.0, 0.8333, 0.1697], ["Si", 0.0, 0.3333, 0.1697], ["C", 1.0, 0.5, 0.1838], ["C", 0.1667, 0.8333, 0.1838], ["C", 0.0, 0.0, 0.1838], ["C", 0.1667, 0.3333, 0.1838], ["C", 0.3333, 0.6667, 0.1838], ["C", 0.3333, 0.1667, 0.1838], ["C", 0.5, 0.5, 0.1838], ["C", 0.6667, 0.8333, 0.1838], ["C", 0.5, 1.0, 0.1838], ["C", 0.6667, 0.3333, 0.1838], ["C", 0.8333, 0.6667, 0.1838], ["C", 0.8333, 0.1667, 0.1838], ["Si", 1.0, 0.5, 0.2263], ["Si", 0.1667, 0.8333, 0.2263], ["Si", 0.0, 0.0, 0.2263], ["Si", 0.1667, 0.3333, 0.2263], ["Si", 0.3333, 0.6667, 0.2263], ["Si", 0.3333, 0.1667, 0.2263], ["Si", 0.5, 0.5, 0.2263], ["Si", 0.6667, 0.8333, 0.2263], ["Si", 0.5, 1.0, 0.2263], ["Si", 0.6667, 0.3333, 0.2263], ["Si", 0.8333, 0.6667, 0.2263], ["Si", 0.8333, 0.1667, 0.2263], ["C", 0.1667, 0.6667, 0.2405], ["C", 0.3333, 0.0, 0.2405], ["C", 0.1667, 0.1667, 0.2405], ["C", 0.3333, 0.5, 0.2405], ["C", 0.5, 0.8333, 0.2405], ["C", 0.5, 0.3333, 0.2405], ["C", 0.6667, 0.6667, 0.2405], ["C", 0.8333, 0.0, 0.2405], ["C", 0.6667, 0.1667, 0.2405], ["C", 0.8333, 0.5, 0.2405], ["C", 0.0, 0.8333, 0.2405], ["C", 0.0, 0.3333, 0.2405], ["H", 0.1667, 0.6667, 0.2645], ["H", 0.3333, 0.0, 0.2645], ["H", 0.1667, 0.1667, 0.2645], ["H", 0.3333, 0.5, 0.2645], ["H", 0.5, 0.8333, 0.2645], ["H", 0.5, 0.3333, 0.2645], ["H", 0.6667, 0.6667, 0.2645], ["H", 0.8333, 0.0, 0.2645], ["H", 0.6667, 0.1667, 0.2645], ["H", 0.8333, 0.5, 0.2645], ["H", 0.0, 0.8333, 0.2645], ["H", 0.0, 0.3333, 0.2645], ["O", 0.9066, 0.7268, 0.7191], ["Si", 0.7883, 0.6067, 0.839], ["O", 0.859, 0.9963, 0.8755], ["O", 0.6689, 0.364, 0.9677], ["O", 0.7478, 0.522, 0.8071], ["O", 0.6513, 0.8313, 0.6517], ["Si", 0.6644, 0.0288, 0.7351], ["O", 0.7021, 0.0123, 0.915], ["O", 0.2377, 0.2558, 0.9159], ["O", 0.2395, 0.4918, 0.911], ["Lu", 0.1312, 0.5939, 0.8137], ["O", 0.1633, 0.8227, 0.6516], ["O", 0.6496, 0.3377, 0.6535], ["Si", 0.8252, 0.4369, 0.7944], ["O", 0.0413, 0.2781, 0.8496], ["O", 0.9883, 0.9943, 0.9667], ["O", 0.8224, 0.1454, 0.8107], ["O", 0.3225, 0.457, 0.8552], ["O", 0.5188, 0.3693, 0.7097], ["Si", 0.124, 0.0462, 0.815], ["Si", 0.9554, 0.0909, 0.6716], ["O", 0.4482, 0.2426, 0.7701], ["Si", 0.1965, 0.3462, 0.8323], ["Si", 0.5445, 0.1697, 0.7718], ["Lu", 0.0845, 0.7313, 0.743], ["O", 0.993, 0.4835, 0.6528], ["O", 0.0252, 0.3725, 0.7037], ["Si", 0.1147, 0.8246, 0.8565], ["O", 0.953, 0.474, 0.962], ["O", 0.1545, 0.8421, 0.9575], ["O", 0.1679, 0.2977, 0.7456], ["O", 0.4756, 0.0346, 0.7961], ["O", 0.8531, 0.9473, 0.6918], ["Si", 0.6897, 0.1022, 0.9431], ["O", 0.8313, 0.1324, 0.7406], ["O", 0.6391, 0.6312, 0.9048], ["O", 0.7121, 0.2887, 0.7789], ["O", 0.3511, 0.6899, 0.9627], ["Lu", 0.3178, 0.814, 0.6864], ["O", 0.3704, 0.7224, 0.7223], ["O", 0.9709, 0.6821, 0.8422], ["O", 0.7967, 0.5145, 0.9187], ["O", 0.7379, 0.255, 0.9269], ["Si", 0.3066, 0.9163, 0.8012], ["Lu", 0.9712, 0.1831, 0.7766], ["O", 0.4828, 0.5042, 0.6517], ["Si", 0.3319, 0.489, 0.6643], ["O", 0.0983, 0.6411, 0.7008], ["Si", 0.2918, 0.5666, 0.8765], ["Si", 0.1399, 0.3253, 0.7118], ["O", 0.82, 0.4353, 0.7014], ["O", 0.3576, 0.1997, 0.9627], ["O", 0.9012, 0.4061, 0.8245], ["O", 0.7075, 0.8285, 0.9609], ["Si", 0.8705, 0.8413, 0.9513], ["O", 0.4938, 0.5079, 0.9635], ["Si", 0.6538, 0.4865, 0.8999], ["Lu", 0.6736, 0.7991, 0.8722], ["O", 0.1536, 0.3452, 0.9621], ["Si", 0.5043, 0.7202, 0.7379], ["O", 0.1687, 0.419, 0.8026], ["Lu", 0.4938, 0.1924, 0.6839], ["Lu", 0.4693, 0.6419, 0.9334], ["O", 0.3322, 0.6397, 0.653], ["Si", 0.6789, 0.8625, 0.687], ["Si", 0.8823, 0.2507, 0.8383], ["O", 0.509, 0.3327, 0.9104], ["O", 0.2796, 0.0449, 0.9159], ["O", 0.6062, 0.7155, 0.7069], ["O", 0.5597, 0.1015, 0.739], ["O", 0.2543, 0.8441, 0.8354], ["O", 0.4833, 0.5904, 0.7583], ["O", 0.0889, 0.1748, 0.6939], ["O", 0.334, 0.1668, 0.6531], ["O", 0.537, 0.0219, 0.9614], ["Si", 0.1343, 0.8898, 0.9228], ["O", 0.9683, 0.5445, 0.7752], ["O", 0.1747, 0.5884, 0.8594], ["Si", 0.8455, 0.1189, 0.8926], ["O", 0.871, 0.1568, 0.6531], ["O", 0.2288, 0.22, 0.8216], ["O", 0.8209, 0.1432, 0.9666], ["O", 0.4749, 0.9952, 0.6547], ["O", 0.607, 0.8782, 0.7536], ["Si", 0.1436, 0.3271, 0.9259], ["O", 0.1324, 0.804, 0.8919], ["O", 0.4456, 0.7077, 0.8852], ["O", 0.7002, 0.4859, 0.8651], ["O", 0.0138, 0.0096, 0.6489], ["O", 0.2465, 0.772, 0.7808], ["O", 0.8461, 0.6913, 0.9662], ["O", 0.3033, 0.448, 0.6994], ["O", 0.9822, 0.2343, 0.913], ["O", 0.102, 0.9652, 0.8476], ["O", 0.6252, 0.9717, 0.6993], ["Lu", 0.0362, 0.8613, 0.6842], ["O", 0.8404, 0.6826, 0.6546], ["Si", 0.9765, 0.4812, 0.6895], ["Si", 0.799, 0.4092, 0.9438], ["Si", 0.356, 0.2138, 0.9264], ["O", 0.2253, 0.9201, 0.7113], ["O", 0.9647, 0.8622, 0.9208], ["O", 0.9897, 0.0188, 0.7952], ["O", 0.1892, 0.3559, 0.6486], ["Lu", 0.402, 0.3781, 0.747], ["Lu", 0.7184, 0.5556, 0.695], ["O", 0.2092, 0.9886, 0.7934], ["O", 0.7394, 0.7238, 0.8384], ["O", 0.7935, 0.2045, 0.8695]]}, "structure_after_r2scan": {"lattice_angstrom": [[9.228, 5.328, 0.0], [-9.228, 5.328, 0.0], [0.0, 0.0, 44.504]], "sites_fractional": [["Si", 0.9964, 0.4941, 0.6165], ["Si", 0.1667, 0.8302, 0.6159], ["Si", 0.0022, 0.9977, 0.612], ["Si", 0.168, 0.3328, 0.6123], ["Si", 0.3318, 0.6612, 0.6148], ["Si", 0.3325, 0.1641, 0.6169], ["Si", 0.4995, 0.4973, 0.6144], ["Si", 0.6631, 0.8299, 0.6151], ["Si", 0.4939, 0.997, 0.6184], ["Si", 0.6644, 0.3339, 0.6174], ["Si", 0.8346, 0.667, 0.6176], ["Si", 0.838, 0.1627, 0.6163], ["C", 0.1651, 0.6616, 0.6024], ["C", 0.3319, 0.9979, 0.6017], ["C", 0.1679, 0.1659, 0.6005], ["C", 0.3352, 0.4997, 0.5998], ["C", 0.497, 0.8317, 0.6025], ["C", 0.4987, 0.3312, 0.6016], ["C", 0.667, 0.665, 0.6023], ["C", 0.8315, 0.9956, 0.6011], ["C", 0.6677, 0.1644, 0.6047], ["C", 0.8326, 0.4993, 0.6028], ["C", 0.0002, 0.8299, 0.6013], ["C", 0.9987, 0.3304, 0.6012], ["Si", 0.1664, 0.6657, 0.5595], ["Si", 0.3332, 0.9998, 0.5596], ["Si", 0.1677, 0.1666, 0.5586], ["Si", 0.334, 0.5004, 0.5582], ["Si", 0.4989, 0.8332, 0.5595], ["Si", 0.4997, 0.3327, 0.5594], ["Si", 0.667, 0.6661, 0.5594], ["Si", 0.8324, 0.9992, 0.5588], ["Si", 0.6667, 0.1662, 0.5605], ["Si", 0.833, 0.5, 0.5599], ["Si", 1.0, 0.832, 0.559], ["Si", 0.999, 0.3327, 0.5589], ["C", 0.1667, 0.5, 0.5452], ["C", 0.3333, 0.8333, 0.5452], ["C", 0.1667, 1.0, 0.5452], ["C", 0.3333, 0.3333, 0.5452], ["C", 0.5, 0.6667, 0.5452], ["C", 0.5, 0.1667, 0.5452], ["C", 0.6667, 0.5, 0.5452], ["C", 0.8333, 0.8333, 0.5452], ["C", 0.6667, 1.0, 0.5452], ["C", 0.8333, 0.3333, 0.5452], ["C", 0.0, 0.6667, 0.5452], ["C", 0.0, 0.1667, 0.5452], ["Si", 0.1667, 0.5, 0.5026], ["Si", 0.3333, 0.8333, 0.5026], ["Si", 0.1667, 1.0, 0.5026], ["Si", 0.3333, 0.3333, 0.5026], ["Si", 0.5, 0.6667, 0.5026], ["Si", 0.5, 0.1667, 0.5026], ["Si", 0.6667, 0.5, 0.5026], ["Si", 0.8333, 0.8333, 0.5026], ["Si", 0.6667, 1.0, 0.5026], ["Si", 0.8333, 0.3333, 0.5026], ["Si", 0.0, 0.6667, 0.5026], ["Si", 0.0, 0.1667, 0.5026], ["C", 0.1667, 0.6667, 0.4884], ["C", 0.3333, 0.0, 0.4884], ["C", 0.1667, 0.1667, 0.4884], ["C", 0.3333, 0.5, 0.4884], ["C", 0.5, 0.8333, 0.4884], ["C", 0.5, 0.3333, 0.4884], ["C", 0.6667, 0.6667, 0.4884], ["C", 0.8333, 0.0, 0.4884], ["C", 0.6667, 0.1667, 0.4884], ["C", 0.8333, 0.5, 0.4884], ["C", 0.0, 0.8333, 0.4884], ["C", 0.0, 0.3333, 0.4884], ["Si", 0.1667, 0.6667, 0.446], ["Si", 0.3333, 0.0, 0.446], ["Si", 0.1667, 0.1667, 0.446], ["Si", 0.3333, 0.5, 0.446], ["Si", 0.5, 0.8333, 0.446], ["Si", 0.5, 0.3333, 0.446], ["Si", 0.6667, 0.6667, 0.446], ["Si", 0.8333, 0.0, 0.446], ["Si", 0.6667, 0.1667, 0.446], ["Si", 0.8333, 0.5, 0.446], ["Si", 0.0, 0.8333, 0.446], ["Si", 0.0, 0.3333, 0.446], ["C", 1.0, 0.5, 0.432], ["C", 0.1667, 0.8333, 0.432], ["C", 0.0, 0.0, 0.432], ["C", 0.1667, 0.3333, 0.432], ["C", 0.3333, 0.6667, 0.432], ["C", 0.3333, 0.1667, 0.432], ["C", 0.5, 0.5, 0.432], ["C", 0.6667, 0.8333, 0.432], ["C", 0.5, 1.0, 0.432], ["C", 0.6667, 0.3333, 0.432], ["C", 0.8333, 0.6667, 0.432], ["C", 0.8333, 0.1667, 0.432], ["Si", 1.0, 0.5, 0.3895], ["Si", 0.1667, 0.8333, 0.3895], ["Si", 0.0, 0.0, 0.3895], ["Si", 0.1667, 0.3333, 0.3895], ["Si", 0.3333, 0.6667, 0.3895], ["Si", 0.3333, 0.1667, 0.3895], ["Si", 0.5, 0.5, 0.3895], ["Si", 0.6667, 0.8333, 0.3895], ["Si", 0.5, 1.0, 0.3895], ["Si", 0.6667, 0.3333, 0.3895], ["Si", 0.8333, 0.6667, 0.3895], ["Si", 0.8333, 0.1667, 0.3895], ["C", 0.1667, 0.6667, 0.3753], ["C", 0.3333, 0.0, 0.3753], ["C", 0.1667, 0.1667, 0.3753], ["C", 0.3333, 0.5, 0.3753], ["C", 0.5, 0.8333, 0.3753], ["C", 0.5, 0.3333, 0.3753], ["C", 0.6667, 0.6667, 0.3753], ["C", 0.8333, 0.0, 0.3753], ["C", 0.6667, 0.1667, 0.3753], ["C", 0.8333, 0.5, 0.3753], ["C", 0.0, 0.8333, 0.3753], ["C", 0.0, 0.3333, 0.3753], ["H", 0.1667, 0.6667, 0.3513], ["H", 0.3333, 0.0, 0.3513], ["H", 0.1667, 0.1667, 0.3513], ["H", 0.3333, 0.5, 0.3513], ["H", 0.5, 0.8333, 0.3513], ["H", 0.5, 0.3333, 0.3513], ["H", 0.6667, 0.6667, 0.3513], ["H", 0.8333, 0.0, 0.3513], ["H", 0.6667, 0.1667, 0.3513], ["H", 0.8333, 0.5, 0.3513], ["H", 0.0, 0.8333, 0.3513], ["H", 0.0, 0.3333, 0.3513], ["Si", 0.9918, 0.4963, 0.9988], ["Si", 0.164, 0.8348, 0.9956], ["Si", 0.0016, 0.0035, 0.003], ["Si", 0.1645, 0.3366, 0.999], ["Si", 0.3344, 0.6705, 0.9983], ["Si", 0.3379, 0.1732, 0.9989], ["Si", 0.4972, 0.5009, 0.9993], ["Si", 0.6737, 0.8327, 0.9997], ["Si", 0.5059, 0.005, 0.9988], ["Si", 0.6651, 0.3395, 0.0034], ["Si", 0.8342, 0.6689, 0.0029], ["Si", 0.8317, 0.1644, 0.0028], ["C", 0.1632, 0.6673, 0.0109], ["C", 0.3339, 0.0005, 0.0109], ["C", 0.1697, 0.1715, 0.0132], ["C", 0.3307, 0.502, 0.0136], ["C", 0.5053, 0.837, 0.0125], ["C", 0.4976, 0.3358, 0.0151], ["C", 0.6654, 0.6659, 0.0148], ["C", 0.8333, 0.9991, 0.0159], ["C", 0.6664, 0.1701, 0.0151], ["C", 0.8347, 0.5035, 0.0157], ["C", 0.0043, 0.8365, 0.0148], ["C", 0.9986, 0.3343, 0.0139], ["Si", 0.1654, 0.6667, 0.0551], ["Si", 0.333, 0.9995, 0.0552], ["Si", 0.1679, 0.1682, 0.0562], ["Si", 0.3325, 0.5001, 0.0559], ["Si", 0.5016, 0.834, 0.0558], ["Si", 0.4989, 0.3338, 0.0569], ["Si", 0.6657, 0.6664, 0.0568], ["Si", 0.8324, 0.9989, 0.0574], ["Si", 0.666, 0.1668, 0.057], ["Si", 0.8341, 0.5009, 0.0573], ["Si", 0.0018, 0.8337, 0.0568], ["Si", 0.0003, 0.3342, 0.0564], ["C", 0.1667, 0.5, 0.0706], ["C", 0.3333, 0.8333, 0.0706], ["C", 0.1667, 1.0, 0.0706], ["C", 0.3333, 0.3333, 0.0706], ["C", 0.5, 0.6667, 0.0706], ["C", 0.5, 0.1667, 0.0706], ["C", 0.6667, 0.5, 0.0706], ["C", 0.8333, 0.8333, 0.0706], ["C", 0.6667, 1.0, 0.0706], ["C", 0.8333, 0.3333, 0.0706], ["C", 0.0, 0.6667, 0.0706], ["C", 0.0, 0.1667, 0.0706], ["Si", 0.1667, 0.5, 0.1132], ["Si", 0.3333, 0.8333, 0.1132], ["Si", 0.1667, 1.0, 0.1132], ["Si", 0.3333, 0.3333, 0.1132], ["Si", 0.5, 0.6667, 0.1132], ["Si", 0.5, 0.1667, 0.1132], ["Si", 0.6667, 0.5, 0.1132], ["Si", 0.8333, 0.8333, 0.1132], ["Si", 0.6667, 1.0, 0.1132], ["Si", 0.8333, 0.3333, 0.1132], ["Si", 0.0, 0.6667, 0.1132], ["Si", 0.0, 0.1667, 0.1132], ["C", 0.1667, 0.6667, 0.1273], ["C", 0.3333, 0.0, 0.1273], ["C", 0.1667, 0.1667, 0.1273], ["C", 0.3333, 0.5, 0.1273], ["C", 0.5, 0.8333, 0.1273], ["C", 0.5, 0.3333, 0.1273], ["C", 0.6667, 0.6667, 0.1273], ["C", 0.8333, 0.0, 0.1273], ["C", 0.6667, 0.1667, 0.1273], ["C", 0.8333, 0.5, 0.1273], ["C", 0.0, 0.8333, 0.1273], ["C", 0.0, 0.3333, 0.1273], ["Si", 0.1667, 0.6667, 0.1697], ["Si", 0.3333, 0.0, 0.1697], ["Si", 0.1667, 0.1667, 0.1697], ["Si", 0.3333, 0.5, 0.1697], ["Si", 0.5, 0.8333, 0.1697], ["Si", 0.5, 0.3333, 0.1697], ["Si", 0.6667, 0.6667, 0.1697], ["Si", 0.8333, 0.0, 0.1697], ["Si", 0.6667, 0.1667, 0.1697], ["Si", 0.8333, 0.5, 0.1697], ["Si", 0.0, 0.8333, 0.1697], ["Si", 0.0, 0.3333, 0.1697], ["C", 1.0, 0.5, 0.1838], ["C", 0.1667, 0.8333, 0.1838], ["C", 0.0, 0.0, 0.1838], ["C", 0.1667, 0.3333, 0.1838], ["C", 0.3333, 0.6667, 0.1838], ["C", 0.3333, 0.1667, 0.1838], ["C", 0.5, 0.5, 0.1838], ["C", 0.6667, 0.8333, 0.1838], ["C", 0.5, 1.0, 0.1838], ["C", 0.6667, 0.3333, 0.1838], ["C", 0.8333, 0.6667, 0.1838], ["C", 0.8333, 0.1667, 0.1838], ["Si", 1.0, 0.5, 0.2263], ["Si", 0.1667, 0.8333, 0.2263], ["Si", 0.0, 0.0, 0.2263], ["Si", 0.1667, 0.3333, 0.2263], ["Si", 0.3333, 0.6667, 0.2263], ["Si", 0.3333, 0.1667, 0.2263], ["Si", 0.5, 0.5, 0.2263], ["Si", 0.6667, 0.8333, 0.2263], ["Si", 0.5, 1.0, 0.2263], ["Si", 0.6667, 0.3333, 0.2263], ["Si", 0.8333, 0.6667, 0.2263], ["Si", 0.8333, 0.1667, 0.2263], ["C", 0.1667, 0.6667, 0.2405], ["C", 0.3333, 0.0, 0.2405], ["C", 0.1667, 0.1667, 0.2405], ["C", 0.3333, 0.5, 0.2405], ["C", 0.5, 0.8333, 0.2405], ["C", 0.5, 0.3333, 0.2405], ["C", 0.6667, 0.6667, 0.2405], ["C", 0.8333, 0.0, 0.2405], ["C", 0.6667, 0.1667, 0.2405], ["C", 0.8333, 0.5, 0.2405], ["C", 0.0, 0.8333, 0.2405], ["C", 0.0, 0.3333, 0.2405], ["H", 0.1667, 0.6667, 0.2645], ["H", 0.3333, 0.0, 0.2645], ["H", 0.1667, 0.1667, 0.2645], ["H", 0.3333, 0.5, 0.2645], ["H", 0.5, 0.8333, 0.2645], ["H", 0.5, 0.3333, 0.2645], ["H", 0.6667, 0.6667, 0.2645], ["H", 0.8333, 0.0, 0.2645], ["H", 0.6667, 0.1667, 0.2645], ["H", 0.8333, 0.5, 0.2645], ["H", 0.0, 0.8333, 0.2645], ["H", 0.0, 0.3333, 0.2645], ["O", 0.9007, 0.7111, 0.7183], ["Si", 0.7847, 0.5881, 0.8391], ["O", 0.8498, 0.9769, 0.8775], ["O", 0.6686, 0.3615, 0.9675], ["O", 0.743, 0.5026, 0.8072], ["O", 0.6511, 0.8276, 0.6517], ["Si", 0.659, 0.0161, 0.7356], ["O", 0.696, 0.0052, 0.9163], ["O", 0.2326, 0.2442, 0.916], ["O", 0.2351, 0.4809, 0.9113], ["Lu", 0.122, 0.5736, 0.8141], ["O", 0.1612, 0.819, 0.6522], ["O", 0.6497, 0.3404, 0.6535], ["Si", 0.8178, 0.4145, 0.7948], ["O", 0.0351, 0.2588, 0.8506], ["O", 0.9853, 0.9906, 0.9665], ["O", 0.8166, 0.1248, 0.8115], ["O", 0.3166, 0.4417, 0.8557], ["O", 0.5163, 0.3593, 0.7098], ["Si", 0.1176, 0.029, 0.8154], ["Si", 0.9529, 0.0851, 0.6718], ["O", 0.4412, 0.2265, 0.7708], ["Si", 0.1901, 0.3266, 0.8333], ["Si", 0.5346, 0.1503, 0.7724], ["Lu", 0.0743, 0.7102, 0.7428], ["O", 0.9883, 0.475, 0.6526], ["O", 0.0162, 0.3526, 0.7027], ["Si", 0.1079, 0.8059, 0.8569], ["O", 0.9522, 0.4726, 0.9621], ["O", 0.1525, 0.8371, 0.9578], ["O", 0.1642, 0.2882, 0.7455], ["O", 0.4664, 0.0138, 0.7963], ["O", 0.8504, 0.942, 0.6924], ["Si", 0.6871, 0.1013, 0.9435], ["O", 0.8254, 0.1224, 0.7411], ["O", 0.6315, 0.6191, 0.9032], ["O", 0.7022, 0.2658, 0.7801], ["O", 0.3493, 0.6867, 0.9626], ["Lu", 0.314, 0.8056, 0.6869], ["O", 0.3688, 0.7123, 0.7224], ["O", 0.9659, 0.6601, 0.8427], ["O", 0.7935, 0.5107, 0.9185], ["O", 0.7389, 0.2534, 0.9267], ["Si", 0.2968, 0.8968, 0.8015], ["Lu", 0.9685, 0.1736, 0.7772], ["O", 0.4812, 0.5009, 0.652], ["Si", 0.3299, 0.4847, 0.6645], ["O", 0.0985, 0.6227, 0.7012], ["Si", 0.2855, 0.5518, 0.8768], ["Si", 0.1372, 0.315, 0.7115], ["O", 0.8168, 0.423, 0.7015], ["O", 0.3542, 0.193, 0.9627], ["O", 0.8945, 0.3855, 0.8249], ["O", 0.7053, 0.8243, 0.9606], ["Si", 0.8691, 0.8377, 0.9511], ["O", 0.4917, 0.5063, 0.9633], ["Si", 0.6487, 0.4756, 0.8996], ["Lu", 0.664, 0.7833, 0.8698], ["O", 0.1494, 0.3373, 0.9623], ["Si", 0.5026, 0.7085, 0.7376], ["O", 0.159, 0.3959, 0.8033], ["Lu", 0.4963, 0.1868, 0.6829], ["Lu", 0.4724, 0.6444, 0.9337], ["O", 0.3304, 0.6359, 0.6533], ["Si", 0.6762, 0.8549, 0.687], ["Si", 0.8766, 0.2309, 0.839], ["O", 0.5054, 0.3226, 0.9105], ["O", 0.2774, 0.0356, 0.9156], ["O", 0.6039, 0.7063, 0.7064], ["O", 0.5508, 0.0845, 0.7395], ["O", 0.2477, 0.8267, 0.8358], ["O", 0.483, 0.5787, 0.7579], ["O", 0.0901, 0.1648, 0.6937], ["O", 0.3352, 0.1645, 0.6531], ["O", 0.5345, 0.0228, 0.9617], ["Si", 0.1317, 0.881, 0.9229], ["O", 0.9597, 0.5196, 0.7751], ["O", 0.1675, 0.5716, 0.8596], ["Si", 0.8391, 0.1032, 0.8938], ["O", 0.8701, 0.1523, 0.6533], ["O", 0.2247, 0.2009, 0.8235], ["O", 0.8175, 0.1406, 0.9669], ["O", 0.4739, 0.9899, 0.6549], ["O", 0.6049, 0.8654, 0.7538], ["Si", 0.1399, 0.3168, 0.9263], ["O", 0.1281, 0.7908, 0.8925], ["O", 0.4387, 0.6957, 0.8847], ["O", 0.6934, 0.4683, 0.8649], ["O", 0.0094, 0.0033, 0.649], ["O", 0.2344, 0.752, 0.7811], ["O", 0.8446, 0.6886, 0.9662], ["O", 0.2997, 0.4412, 0.6995], ["O", 0.9779, 0.2215, 0.9135], ["O", 0.0895, 0.9427, 0.8475], ["O", 0.621, 0.962, 0.6996], ["Lu", 0.0302, 0.8548, 0.6844], ["O", 0.8394, 0.6788, 0.6544], ["Si", 0.9726, 0.467, 0.6892], ["Si", 0.799, 0.4073, 0.9437], ["Si", 0.3521, 0.204, 0.9264], ["O", 0.2134, 0.901, 0.7123], ["O", 0.9636, 0.8563, 0.9209], ["O", 0.9874, 0.0076, 0.7949], ["O", 0.1879, 0.352, 0.6488], ["Lu", 0.3985, 0.3647, 0.7472], ["Lu", 0.7145, 0.543, 0.6936], ["O", 0.2024, 0.9717, 0.7938], ["O", 0.7414, 0.7093, 0.8377], ["O", 0.7867, 0.1858, 0.8701]]}, "definitions": "The barrier for holes is the channel's valence edge less the insulator's, and that for electrons is the insulator's conduction edge less the channel's. By our own rule, the glass's valence edge passes over one filled level for every 20 anions, which in oxides usually puts it 0.2 to 0.7 eV under the highest, and with nitrogen can put it further. Its conduction edge passes over up to as many empty levels that are spread over fewer than ten atoms.", "run_times": ["r²SCAN and HSE06 on the channel's crystal (8 atoms): 8 s on 16 vCPUs (Intel Xeon).", "melt, quench and vibrations of the glass with PET-MAD, 6 runs (114 atoms): 1,814 to 2,369 s each on 4 vCPUs (AMD EPYC).", "r²SCAN relaxation of the glass in the DFT code, 6 runs (114 atoms): 344 to 899 s each on 16 vCPUs (Intel Xeon).", "levels of the glass in the DFT code, once with HSE06 and twice with dielectric-dependent PBE0, 6 runs (114 atoms): 477 to 920 s each on 16 vCPUs (Intel Xeon).", "melt and quench of the insulator on the channel with PET-MAD, 10 runs (277 atoms): 853 to 2,072 s each on 16 vCPUs (AMD EPYC, Intel Xeon).", "r²SCAN relaxation of the stack in the DFT code, 10 runs (373 atoms): 200 to 571 s each on 16 vCPUs (Intel Xeon)."]}